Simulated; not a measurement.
{"what": "The passage of one Ni atom through monolayer 1H-WS₂ with two neighbouring S vacancies in the upper face.", "series": ["Metals through monolayer 1H-WS₂ with two neighbouring S vacancies in the upper face (the metal changes)", "Ni through openings in monolayer 1H-WS₂ (the opening changes)"], "method": "Plane-wave PAW DFT in our DFT code, with a smooth cutoff about 480 eV, Gaussian smearing of 0.01 eV, a dipole correction and a search for lower electronic states at each minimum and top. Structures, and every value that names no other method, are from r²SCAN+rVV10 on Γ alone, at its own lattice constant. The values of HSE06+rVV10, rev-vdW-DF2, RPBE are single points at those structures, and not their own minima or saddles. HSE06's rVV10 has our DFT code's own fitted damping. RPBE has no dispersion. Each value under energies includes the change that r²SCAN+rVV10 gave on a Γ-centred 3×3 k-mesh. The periodic cell is neutral, with one guest, and the sheet free-standing, with no substrate, metal film or field. Energies are static, with no zero-point or thermal terms, and with collinear spin and no spin–orbit coupling.", "search": "The learned potential PET-MAD-S 1.6 proposed the structures: it dropped the atom on up to ten spots of each face (or of one, where they're alike) and put it at 16 random places in the sheet, all within 2.3 Å of the defect's middle, and relaxed 14 ways through, of which 3 had their minima relaxed in DFT. The minima and tops given here were then relaxed in r²SCAN+rVV10, with every atom free and the cell fixed, the tops by a climbing elastic band. The atom was also dropped into the widest channel in r²SCAN+rVV10 itself. The path is the lowest over all those hops, which may be joined through copies by symmetry. Hops that looked far lower than the highest weren't climbed. No path was tried on which the atom stays behind in place of one of the sheet's, so a lower route may exist.", "lab_check": "The barriers are unchecked, as we found no measured one for a metal's passage through a known opening. Against related measurements, mostly on supported sheets or bulk crystals, r²SCAN+rVV10 missed two of our marks. Taking a top under the free atom's energy plus 0.3 eV as passable, it gave 4 of 5 reported outcomes (3 of them inferred with DFT's help), but not the only one that was blocked, Au at bilayer silica. For K on graphene it gave a binding 46% (0.46 eV) stronger, and a height just over 7% lower, than those on graphite, against marks of 25% and 7%. It met our marks on 6 bond lengths in graphene's holes (1.2% off on average; 4 are EXAFS fits of N-doped carbon powders) and on adatoms' sites and magnetism (5 of 6 right, but not Co's site).", "known_errors": "The search can miss a lower path or minimum. A second one, with other random starts and twice the effort, moved 5 of 58 random cases' barriers by over 0.1 eV: one down by 0.4 eV (53%), and four up by 8 to 14%. Another learned potential led DFT to a barrier over 0.1 eV lower in 2 of 27 (by 4 to 5%), and to such a deeper minimum in 1 of 28 (by 7% of its binding). Cells about twice as large moved 10 barriers by 0.05 eV on average (1.5% of their mean, but 45% of the smallest), and their binding energies by up to 7%, though the cases that depend most on the k-mesh weren't among them. In 4 cases VASP, on the same structures, differed by up to 0.02 eV in the barrier (at most 8%) and up to 0.13 eV in the binding energy (29% of that one).", "definitions": "A minimum counts if the guest has pulled none of the sheet's atoms from its place and lies within 3.1 Å of the defect's axis, or else only where no other was found. A landing is the lowest such one that an atom dropped from that side relaxed into, which can lie within the sheet, or at which the proposed paths stopped at over 2.1 Å from the middle on that side, if the way from there has the same top. A barrier is the path's top over that landing, so it leaves out the energy to get away again afterwards. The binding energy is the free atom's and the empty sheet's, less that of the deepest minimum that counts, which needn't lie on the path. A height is over the sheet's middle plane, as that lies about the atom. The solid metal is fcc Ni.", "empty_sheet": {"cell": "W27S52", "unstrained_lattice_constant_A": 3.17, "faces_are_alike": false, "widest_straight_channel_radius_to_the_nuclei_A": 1.66, "cell_moment_muB": {"r²SCAN+rVV10": 0.0, "HSE06+rVV10": 0.0, "rev-vdW-DF2": 0.0, "RPBE": 0.0}, "highest_filled_and_lowest_empty_level_from_the_upper_vacuum_eV": {"r²SCAN+rVV10": [-5.89, -4.6], "HSE06+rVV10": [-6.15, -4.44]}, "about": "This is the lowest form that was found from starts near the plain cut. One whose atoms have hopped to other sites could be lower.", "largest_move_as_the_opening_relaxed_A": 0.27}, "free_atom_moment_muB": {"r²SCAN+rVV10": 2.0, "HSE06+rVV10": 2.0, "rev-vdW-DF2": 2.0, "RPBE": 2.0}, "energies": {"barrier_from_above_eV": {"r²SCAN+rVV10": 3.7, "HSE06+rVV10": 4.18, "rev-vdW-DF2": 3.78, "RPBE": 3.91}, "barrier_from_below_eV": {"r²SCAN+rVV10": 2.54, "HSE06+rVV10": 2.83, "rev-vdW-DF2": 2.58, "RPBE": 2.76}, "binding_energy_eV": {"r²SCAN+rVV10": 4.28, "HSE06+rVV10": 3.52, "rev-vdW-DF2": 4.47, "RPBE": 3.65}, "top_over_the_free_atom_eV": {"r²SCAN+rVV10": -0.58, "HSE06+rVV10": 0.66, "rev-vdW-DF2": -0.7, "RPBE": 0.26}, "deepest_minimum_over_the_solid_metal_eV": {"r²SCAN+rVV10": 0.57}, "top_over_the_solid_metal_eV": {"r²SCAN+rVV10": 4.27}, "deepest_minimum_over_an_adatom_on_the_perfect_sheet_eV": {"r²SCAN+rVV10": -1.28, "HSE06+rVV10": -1.44, "rev-vdW-DF2": -1.31, "RPBE": -1.27}, "top_over_an_adatom_on_the_perfect_sheet_eV": {"r²SCAN+rVV10": 2.41, "HSE06+rVV10": 2.74, "rev-vdW-DF2": 2.46, "RPBE": 2.63}}, "agreement": {"barrier_from_above": "The 4 functionals span 0.48 eV (13% of r²SCAN+rVV10's value), and agree on the sign.", "binding_energy": "The 4 functionals span 0.95 eV (22% of r²SCAN+rVV10's value), and agree on the sign.", "top_over_the_free_atom": "The 4 functionals span 1.36 eV (234% of r²SCAN+rVV10's value), and differ in sign."}, "rates": {"about": "log₁₀ of the passages a second of an atom at the upper landing, by Arrhenius's law with an assumed, and not calculated, attempt frequency of 10¹³ per second. It leaves out getting away on the far side, and the atom's leaving by easier ways.", "at_100_C": {"r²SCAN+rVV10": -37.0, "HSE06+rVV10": -43.5, "rev-vdW-DF2": -38.1, "RPBE": -39.8, "spread_in_decades": 6.5}, "at_400_C": {"r²SCAN+rVV10": -14.7, "HSE06+rVV10": -18.3, "rev-vdW-DF2": -15.3, "RPBE": -16.3, "spread_in_decades": 3.6}}, "landing_from_above": {"height_A": 1.69, "nearest_neighbours_A": {"W": [2.44, 2.48, 2.53]}, "guest_hirshfeld_moment_muB": 0.0, "guest_bader_charge_e": -0.06, "largest_move_of_a_sheet_atom_A": 0.07, "cell_moment_muB": {"r²SCAN+rVV10": 0.0, "HSE06+rVV10": 0.0, "rev-vdW-DF2": 0.0, "RPBE": 0.0}, "highest_filled_and_lowest_empty_level_from_the_upper_vacuum_eV": {"r²SCAN+rVV10": [-5.67, -4.45], "HSE06+rVV10": [-6.04, -4.31]}}, "landing_from_below": {"height_A": -2.52, "nearest_neighbours_A": {"S": [2.1, 2.1, 2.14], "W": [2.52]}, "guest_hirshfeld_moment_muB": 0.0, "guest_bader_charge_e": 0.4, "largest_move_of_a_sheet_atom_A": 0.1, "cell_moment_muB": {"r²SCAN+rVV10": 0.0, "HSE06+rVV10": 0.0, "rev-vdW-DF2": 0.0, "RPBE": 0.0}, "highest_filled_and_lowest_empty_level_from_the_upper_vacuum_eV": {"r²SCAN+rVV10": [-5.8, -4.56], "HSE06+rVV10": [-6.08, -4.41]}}, "top_of_the_path": {"height_A": -0.62, "nearest_neighbours_A": {"S": [2.08, 2.13], "W": [2.19, 2.41, 2.5, 3.01]}, "guest_hirshfeld_moment_muB": 0.0, "guest_bader_charge_e": 0.03, "sheet_bonds_opened": ["S–W from 2.37 to 3.52 Å", "S–W from 2.38 to 3.10 Å", "S–W from 2.50 to 3.60 Å"], "sheet_bonds_made": ["S–W from 3.72 to 2.35 Å"], "largest_move_of_a_sheet_atom_A": 1.16, "cell_moment_muB": {"r²SCAN+rVV10": 0.0, "HSE06+rVV10": 0.0, "rev-vdW-DF2": 0.0, "RPBE": 0.0}, "highest_filled_and_lowest_empty_level_from_the_upper_vacuum_eV": {"r²SCAN+rVV10": [-5.66, -5.12], "HSE06+rVV10": [-5.92, -4.95]}, "energy_of_bending_the_sheet_alone_eV": 4.61}, "path": {"about": "From above to below, in r²SCAN+rVV10, without the finer mesh. Energies count from the landing from above, and the images' include the smearing's entropy.", "steps": [{"minimum_eV": 0.0, "height_A": 1.69, "nearest_neighbours_A": {"W": [2.44, 2.48, 2.53]}}, {"hop": "climbed", "top_eV": 3.52, "images_height_A": [1.69, 1.61, 1.2, 0.78, 0.52, 0.05, -0.19, -0.24], "images_eV": [0.0, 0.31, 1.2, 3.3, 3.34, 3.52, 3.38, 3.38], "images_cell_moment_muB": [0, 0, 0, 0, 0, 0, 0, 0]}, {"minimum_eV": 3.38, "height_A": -0.24, "nearest_neighbours_A": {"S": [2.11, 2.19, 2.27], "W": [2.29, 2.44, 2.57, 2.95]}}, {"hop": "climbed", "top_eV": 3.65, "images_height_A": [-0.24, -0.62, -1.78, -2.49, -2.49, -1.98, -1.77, -1.43, -1.03], "images_eV": [3.38, 3.65, 2.9, 2.07, 2.07, 2.8, 2.47, 3.38, 3.12], "images_cell_moment_muB": [0, 0, 0, 0, 0, 0, 0, 0, 0], "its_dips_relaxed": [{"minimum_eV": 1.63, "height_A": -2.08, "nearest_neighbours_A": {"S": [2.05, 2.05, 2.06], "W": [2.67, 2.76, 2.77]}}, {"minimum_eV": 1.58, "height_A": -2.05, "nearest_neighbours_A": {"S": [2.04, 2.05, 2.07], "W": [2.69, 2.78, 2.8]}}]}, {"minimum_eV": 3.12, "height_A": -1.03, "nearest_neighbours_A": {"S": [2.11, 2.15, 2.26], "W": [2.2, 2.76, 2.83]}}, {"hop": "climbed", "top_eV": 3.56, "images_height_A": [-1.03, -1.18, -1.21, -1.49, -1.85, -2.08], "images_eV": [3.12, 3.57, 3.08, 2.66, 1.89, 1.63], "images_cell_moment_muB": [0, 0, 0, 0, 0, 0]}, {"minimum_eV": 1.63, "height_A": -2.08, "nearest_neighbours_A": {"S": [2.05, 2.05, 2.06], "W": [2.67, 2.77, 2.77]}}, {"hop": "climbed", "top_eV": 2.15, "images_height_A": [-2.08, -2.56, -2.59, -2.53, -2.51], "images_eV": [1.63, 2.15, 1.89, 1.47, 1.27], "images_cell_moment_muB": [0, 0, 0, 0, 0]}, {"minimum_eV": 1.27, "height_A": -2.51, "nearest_neighbours_A": {"S": [2.08, 2.12, 2.12], "W": [2.48]}}, {"hop": "climbed", "top_eV": 2.36, "images_height_A": [-2.51, -2.62, -2.76, -2.55, -2.17], "images_eV": [1.27, 1.77, 2.36, 1.95, 1.69], "images_cell_moment_muB": [0, 0, 0, 0, 0]}, {"minimum_eV": 1.69, "height_A": -2.17, "nearest_neighbours_A": {"S": [2.05, 2.07, 2.07], "W": [2.75, 2.78, 2.78]}}, {"hop": "climbed", "top_eV": 2.12, "images_height_A": [-2.17, -2.6, -2.64, -2.57, -2.52], "images_eV": [1.69, 2.12, 1.87, 1.36, 1.16], "images_cell_moment_muB": [0, 0, 0, 0, 0]}, {"minimum_eV": 1.16, "height_A": -2.52, "nearest_neighbours_A": {"S": [2.1, 2.1, 2.14], "W": [2.52]}}], "crosses_this_far_from_the_axis_A": 1.6, "higher_paths_tops_eV": [3.78, 3.89]}, "structures": {"about": "Cartesian positions in Å, from r²SCAN+rVV10, of the guest and of 24 of the sheet's atoms about its way.", "cell": [[14.265, 8.236, 0.0], [-14.265, 8.236, 0.0], [0.0, 0.0, 17.0]], "empty": ["W 2.26 -0.50 -0.12", "S 3.82 -1.36 1.51", "S -3.84 1.38 1.53", "S -3.96 1.39 -1.59", "W -0.72 -0.42 -0.20", "S 0.77 -1.39 -1.75", "W -2.30 2.25 -0.09", "S -0.82 1.36 -1.75", "S -2.33 4.03 1.52", "S -2.40 4.11 -1.60", "W 0.70 2.21 -0.12", "S 2.15 1.24 1.50", "S 2.37 1.37 -1.62", "W -0.79 5.00 -0.03", "S 0.73 3.99 1.51", "S 0.80 4.10 -1.60", "W -2.32 -3.15 -0.02", "S -0.73 -4.01 1.53", "S -0.77 -4.12 -1.59", "W 0.80 -3.12 -0.10", "S -5.47 -1.34 1.58", "W -3.89 -0.43 -0.02", "S -2.17 -1.25 1.49", "S -2.35 -1.36 -1.65"], "landing_from_above": ["Ni -0.74 1.19 1.56", "W 2.27 -0.51 -0.12", "S 3.83 -1.37 1.52", "S -3.87 1.37 1.54", "S -3.98 1.38 -1.59", "W -0.71 -0.48 -0.21", "S 0.81 -1.40 -1.78", "W -2.35 2.26 -0.08", "S -0.81 1.37 -1.71", "S -2.34 4.05 1.54", "S -2.39 4.13 -1.59", "W 0.75 2.24 -0.11", "S 2.18 1.25 1.51", "S 2.39 1.35 -1.63", "W -0.79 5.01 -0.02", "S 0.75 4.02 1.52", "S 0.80 4.13 -1.60", "W -2.33 -3.16 -0.02", "S -0.72 -4.01 1.52", "S -0.78 -4.13 -1.60", "W 0.80 -3.12 -0.12", "S -5.48 -1.35 1.58", "W -3.90 -0.44 -0.02", "S -2.18 -1.26 1.50", "S -2.38 -1.38 -1.66"], "landing_from_below": ["Ni 0.85 2.34 -2.63", "W 2.27 -0.51 -0.14", "S 3.82 -1.36 1.51", "S -3.83 1.38 1.53", "S -3.96 1.39 -1.59", "W -0.72 -0.42 -0.21", "S 0.77 -1.40 -1.76", "W -2.30 2.26 -0.11", "S -0.85 1.33 -1.80", "S -2.33 4.03 1.52", "S -2.40 4.12 -1.60", "W 0.68 2.20 -0.12", "S 2.15 1.24 1.48", "S 2.42 1.32 -1.68", "W -0.81 5.01 -0.04", "S 0.73 3.98 1.49", "S 0.80 4.19 -1.65", "W -2.32 -3.16 -0.01", "S -0.72 -4.01 1.54", "S -0.78 -4.13 -1.58", "W 0.80 -3.12 -0.10", "S -5.47 -1.34 1.59", "W -3.89 -0.43 -0.02", "S -2.16 -1.25 1.49", "S -2.36 -1.37 -1.65"], "top_of_the_path": ["Ni -1.68 0.29 -0.70", "W 2.49 -0.45 -0.21", "S 3.89 -1.34 1.48", "S -3.81 1.45 1.45", "S -4.04 1.42 -1.64", "W -0.11 -0.86 0.31", "S 0.93 -1.48 -1.67", "W -2.41 2.55 -0.23", "S -0.86 1.70 -1.98", "S -2.37 4.16 1.50", "S -2.46 4.35 -1.72", "W 0.55 2.27 -0.23", "S 1.15 0.66 1.60", "S 2.35 1.41 -1.65", "W -0.81 5.07 -0.07", "S 0.68 3.96 1.47", "S 0.82 4.18 -1.65", "W -2.31 -3.20 0.00", "S -0.71 -4.08 1.56", "S -0.77 -4.18 -1.58", "W 0.85 -3.27 -0.09", "S -5.49 -1.33 1.62", "W -3.98 -0.45 -0.05", "S -2.20 -1.30 1.54", "S -2.43 -1.45 -1.66"]}, "run_times": ["relaxation with r²SCAN+rVV10 in our DFT code (3 atoms): 5 s on 8 vCPUs (AMD EPYC).", "starting structures, relaxed by the learned potential PET-MAD-S 1.6 (79 atoms): 59 s on 4 vCPUs (AMD EPYC).", "r²SCAN+rVV10 relaxations in our DFT code, with searches for lower electronic states, 34 runs (79 to 80 atoms): 67 to 1,074 s each on 16 vCPUs (AMD EPYC, Intel Xeon).", "a search for resting places and paths, by the learned potential PET-MAD-S 1.6 (80 atoms): 2,184 s on 8 vCPUs (AMD EPYC).", "r²SCAN+rVV10 climbing elastic band in our DFT code, with a search for lower electronic states at its top, 12 runs (80 atoms): 239 to 1,765 s each on 16 vCPUs (AMD EPYC, Intel Xeon).", "single points in our DFT code, with searches for lower electronic states, by r²SCAN+rVV10, rev-vdW-DF2, RPBE, 5 runs (1 to 80 atoms): 107 to 926 s each on 16 vCPUs (AMD EPYC).", "HSE06+rVV10 single point in our DFT code, started from r²SCAN+rVV10's, with searches for lower electronic states, 5 runs (1 to 80 atoms): 30 to 56 s each on one H200.", "single points in our DFT code, with searches for lower electronic states, by r²SCAN+rVV10 (79 atoms): 284 s on 16 vCPUs (AMD EPYC).", "r²SCAN+rVV10 relaxation of the solid metal in our DFT code (1 atoms): 8 s on 8 vCPUs (AMD EPYC)."]}